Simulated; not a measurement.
{"formula": "Na3LaMn3O3(AsO4)3", "space_group": "P6_3/m", "property": "magnetic ordering temperature, exchange couplings and magnons", "method": {"name": "r²SCAN+U (U = 1.7 eV on Mn) fit to collinear orders' energies, with a classical Monte Carlo", "program": "The DFT code and UppASD 6.0.2", "known_error": "On oxides and fluorides with a U it was mostly too low, and came within a quarter of the measured ordering temperature for 7 of 9 in our first test but only 1 of 11 in a second, where it gave 0.1 to 2 times the measured one, and it was far too high for a ferromagnetic iodide."}, "notes": ["The couplings are from the energies of collinear orders, with the relaxed crystal held. 11 runs were made, in cells of up to 100 atoms. The k-meshes have 8 to 16 points.", "The Curie–Weiss temperature is much rougher than an ordering temperature, and can have the wrong sign where couplings compete.", "A coupling's neighbours are the number of such pairs that an atom of its first site has, on average.", "With the same couplings, quantum spins S would have mean-field and Curie–Weiss temperatures (S + 1)/S times as large as these classical ones.", "With a U the couplings and magnons may still be too strong. Classical spins order too low, which can hide that in the temperature.", "The remaining notes are on the crystal's structure and ground state.", "In our tests on oxides, the gap in r²SCAN with a U missed measured ones by 0.5 eV on average, and was about as often too wide as too narrow.", "r²SCAN+U can choose the wrong magnetic order, or give one to a crystal that really has none."], "structure": {"cell": {"a": 11.192, "c": 6.071}, "sites": [["Na", "6h", 0.0981, 0.2591, 0.25], ["La", "2c", "1/3", "2/3", 0.25], ["Mn", "6g", 0.5, 0, 0], ["As", "6h", 0.395, 0.2137, 0.25], ["O", "6h", 0.0846, 0.611, 0.25], ["O", "6h", 0.2257, 0.1506, 0.25], ["O", "6h", 0.4192, 0.0764, 0.25], ["O", "12i", 0.1678, 0.4767, 0.5215]], "relaxed_in": "r²SCAN+U (U = 1.7 eV on Mn)", "starting_structure": "a measured one from the Crystallography Open Database"}, "values": {"curie_temperature_K": 44, "mean_field_temperature_K": 146, "curie_weiss_temperature_K": 146, "model_keeps_the_order": true, "magnon_bandwidth_meV": 39, "spin_wave_stiffness_meV_Å2": 18, "exchange_stiffness_pJ_per_m": 0.26, "mean_spins_with_what_they_induce_μB": {"Mn": 4.0}, "chief_couplings": [{"pair": "Mn–Mn", "distance_Å": 3.04, "neighbours": 2, "J_meV": 18.5}, {"pair": "Mn–Mn", "distance_Å": 5.6, "neighbours": 4, "J_meV": 0.05}, {"pair": "Mn–Mn", "distance_Å": 6.07, "neighbours": 2, "J_meV": -0.8}, {"pair": "Mn–Mn", "distance_Å": 6.37, "neighbours": 4, "J_meV": 0.29}, {"pair": "Mn–Mn", "distance_Å": 6.37, "neighbours": 4, "J_meV": 0.22}]}, "ground_state": {"method": "r²SCAN+U", "program": "dft", "energy_above_hull_meV_per_atom": 0, "magnetic_order": "ferromagnetic"}, "notes_on_the_results": {"notes": ["They are fitted to E = −Σ J e·e over pairs of unit vectors, so a positive J favours parallel spins. There are 5 couplings, out to 6.4 Å, which take in those of longer bonds. The fit misses the energies by 0.01 meV per spin, where those energies span 39 meV per spin.", "All of one atom's couplings add up to: Mn +37.8 meV.", "In the model this order is stable against every small turn, so no spiral, canting or other order lies lower.", "The magnons are from linear spin-wave theory without anisotropy. Their stiffness is the geometric mean of three principal values that run from 8.7 to 76 meV Å²."]}, "run_times": {"this_property": ["r²SCAN+U single point, 11 runs (spin-polarised): from 14 s (50 atoms, 16 k-points) to 43 s (100 atoms, 8 k-points) on 16 vCPUs (AMD EPYC), summing to 5.0 min.", "UppASD, classical Heisenberg Monte Carlo temperature scan with the model's ground state and spin waves (6 spins and 48 couplings per cell, supercells of some thousands of spins): 26 s on 16 vCPUs (AMD EPYC).", "Together these used 87 vCPU-minutes."]}}